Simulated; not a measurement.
{"formula": "SrPdAl3", "space_group": "Pnma", "property": "orbital make-up of the electronic states", "method": {"name": "r²SCAN, with Löwdin's projections of the states", "program": "our DFT code", "known_error": "In our tests on 61 crystals, our DFT code and VASP agreed within 0.05 eV on a centre and 1 point on a share nine times in ten, but another choice of orbitals often changes a share by 10 to 60% of itself, and typically moves a centre by 0.1 eV, or by 0.3 for an early metal's d and 0.7 for a metal's p."}, "notes": ["Our DFT code projects the states on free atoms' orbitals, made orthogonal by Löwdin's method, and our own script averages over energy, so counts and shares are approximate.", "A shell's centre is the mean energy of the middle 80% of its filled states, over all its element's atoms, and its marks are the means around their 10% and 90% points. Its count includes its share of the bonds, so a formally empty shell has one too.", "Energies are from the Fermi level, and states are counted down to −12 eV, or −17 for Al 3p. A shell may have gaps between its marks, so its centre is a mean and needn't be a level. Weight in a distant band can pull a mark far out, and the centre too.", "Densities of states are of both spins, and are converged to about 5%, except beside narrow peaks and in dips. Those at the Fermi level are averaged over about 0.1 eV, so beside a steep edge they take in its tail.", "The rest of the states lies in shells that aren't named, such as most elements' outer s, or in no orbital, as between the atoms. Most metals' empty p shells aren't projected on, so their neighbours' counts and shares take in part of that weight.", "The empty d shell of Sr is projected on for the shares, and not for the counts.", "The d shell of Sr is wide enough to take in part of the neighbours' states, so its weight at the Fermi level can be too high."], "caution": "The crystal's structure or ground state is in some doubt; see the notes after the results.", "values": {"filled_shells": {"Pd 4d": {"electrons_per_atom": 9.3, "centre_eV": -4.19, "lower_mark_eV": -5.4, "upper_mark_eV": -2.5}, "Al 3p": {"electrons_per_atom": 2.3, "centre_eV": -2.82, "lower_mark_eV": -6.7, "upper_mark_eV": -0.5}}, "states_at_the_fermi_level_per_eV_per_atom": 0.34, "mean_states_per_eV_per_atom_in_ranges_from_the_fermi_level": {"−1.5 to 0 eV": 0.47, "−0.3 to 0 eV": 0.44, "0 to 0.3 eV": 0.31, "0 to 1.5 eV": 0.31}, "shares_at_the_fermi_level_percent": {"Al 3p": 56, "Sr 4d": 23, "Pd 4d": 8, "the rest": 13}, "states_at_the_fermi_level_per_eV_per_atom_of_its_element": {"Sr 4d": 0.39, "Pd 4d": 0.14, "Al 3p": 0.32}}, "structure": {"cell": {"a": 8.435, "b": 4.28, "c": 11.359}, "sites": [["Sr", "4c", 0.1791, 0.25, 0.0086], ["Pd", "4c", 0.1114, 0.25, 0.3599], ["Al", "4c", 0.0555, 0.25, 0.5876], ["Al", "4c", 0.3521, 0.25, 0.7261], ["Al", "4c", 0.3844, 0.25, 0.2737]], "relaxed_in": "r²SCAN", "starting_structure": "a calculated one from the Alexandria database"}, "ground_state": {"method": "r²SCAN", "program": "our DFT code", "energy_above_hull_meV_per_atom": 45, "magnetic_order": "none"}, "notes_on_the_results": {"notes": ["Within 1.5 eV of the Fermi level the density of states, per eV and atom and averaged over about 0.1 eV, is highest (0.53) at −1.25 eV. Within 1.5 eV of the Fermi level it is lowest (0.21) at +1.45 eV.", "The remaining notes are on the crystal's structure and ground state.", "Another structure of this formula, one built by analogy with a form of SrPdGa₃, in space group Cmcm, lies 32 meV per atom below the crystal."]}, "run_times": {"this_property": ["Our DFT code, r²SCAN single point with density of states, 2 runs (20 atoms, 120 k-points, 720-point k-mesh for the density of states): 40 to 72 s each on 16 vCPUs.", "Of these, the runs added for the analysis of the shells (methods run: r²SCAN) used 19 vCPU-minutes.", "Of these, the runs added for the analysis of the Fermi level (methods run: r²SCAN) used 11 vCPU-minutes.", "A calculation may also rest on runs that weren't added for it."]}}